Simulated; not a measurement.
{"formula": "Ba2CaPdO6", "space_group": "Fm-3m", "property": "band gap", "method": {"name": "HSE06, without phonons or spin–orbit coupling", "program": "The DFT code, with its own PAW data", "known_error": "In our one test on a magnet of a 4d or 5d metal HSE06's gap was about 2 eV wider than the measured one, and in 44 magnetic insulators of 3d metals it missed by 0.7 eV on average."}, "notes": ["The remaining notes are on the crystal's structure and ground state.", "Without a U, r²SCAN can turn an insulating oxide or halide with moments into a metal.", "r²SCAN can give a metal moments that are too large, or that the real one lacks, and can choose the wrong order."], "caution": "Some of these results are doubtful; see the notes after them.", "values": {"band_gap_eV": 0.2, "gap_type": null, "least_direct_gap_eV": null, "sizes_of_the_largest_moments_within_atomic_spheres_μB": {"Pd": 0.49, "O": 0.3}}, "structure": {"cell": {"a": 8.362}, "sites": [["Ba", "8c", 0.25, 0.25, 0.25], ["Ca", "4a", 0, 0, 0], ["Pd", "4b", 0.5, 0.5, 0.5], ["O", "24e", 0.2674, 0, 0]], "relaxed_in": "r²SCAN", "starting_structure": "a calculated one from the Alexandria database"}, "ground_state": {"method": "r²SCAN", "program": "dft", "energy_above_hull_meV_per_atom": 91, "band_gap_eV": 0.0, "magnetic_order": "ferromagnetic"}, "notes_on_the_results": {"notes": ["By itself the majority spin has a gap of 3.77 eV, and the minority spin one of 0.20.", "The band edges were sought over the whole zone, but the least direct gap wasn't.", "HSE06's state is the lowest that the DFT code found in a search among other orbitals, spin states and valences, in the ground state's cell and magnetic order.", "It lies 26 meV per atom below the state that HSE06 reaches without a search, which has no gap.", "Atoms of O whose moments are alike in size in r²SCAN, at about 0.21 μB, have from 0.10 to 0.30 μB in it.", "Its electrons have less symmetry than the structure, which wasn't relaxed in that state.", "A distortion would probably widen the gap.", "The search can miss a lower state, and doesn't try orders of the charges or orbitals that need a larger cell.", "The gap is from a k-mesh of 125 points, and changes by under 1% on one of 343.", "HSE06 can hold up moments and open a false gap in a compound of a 4d or 5d metal that is really a metal, as many ruthenates and molybdates are."]}, "run_times": {"this_property": ["HSE06 single point (10 atoms, 5×5×5 k-mesh, spin-polarised): 20 s on 16 vCPUs (Intel Xeon).", "HSE06 search for a lower state of the electrons (10 atoms, 5×5×5 k-mesh, spin-polarised): 8.7 min on 16 vCPUs (Intel Xeon).", "HSE06 single point with a search for the band edges (10 atoms, 5×5×5 k-mesh, spin-polarised): 25 s on 16 vCPUs (Intel Xeon).", "HSE06 single point with a search for the band edges, on a denser k-mesh (10 atoms, 7×7×7 k-mesh, spin-polarised): 63 s on 16 vCPUs (Intel Xeon).", "Together these used 2.8 vCPU-hours."]}}